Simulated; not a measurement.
{"formula": "Ni2Cu8Zn", "space_group": "C2/m", "property": "plasma frequency and Fermi velocity", "method": {"name": "r²SCAN", "program": "The DFT code and BoltzTraP2 26.3.1", "known_error": "In our tests on 28 metals, its plasma frequencies missed the measured ones by 13% in the median and were mostly too high, most of all in the magnets Fe and FeSn, at 1.7 and 2.6 times the measured."}, "notes": ["The sums over the Fermi surface are at 300 K, without spin–orbit coupling. The plasma frequency is Drude's, unscreened. All electrons are taken to have one mean free path λ, which isn't calculated. Correlations that make electrons heavier are left out."], "caution": "Some of these results are doubtful; see the notes after them.", "structure": {"cell": {"a": 12.867, "b": 3.564, "c": 5.654, "beta": 105.55}, "sites": [["Ni", "4i", 0.364, 0, 0.8178], ["Cu", "4i", 0.0922, 0, 0.4549], ["Cu", "4i", 0.1837, 0, 0.9107], ["Cu", "4i", 0.2718, 0, 0.3638], ["Cu", "4i", 0.4536, 0, 0.2744], ["Zn", "2a", 0, 0, 0]], "relaxed_in": "r²SCAN", "starting_structure": "a calculated one from the Alexandria database"}, "values": {"plasma_frequency_eV": 6.64, "rms_fermi_velocity_1e5_m_per_s": 6.99, "resistivity_times_mean_free_path_1e-16_ohm_m2": 8.07, "lowest_plasma_frequency_eV": 6.34, "highest_plasma_frequency_eV": 6.88, "resistivity_times_mean_free_path_along_best_axis_1e-16_ohm_m2": 7.85, "resistivity_times_mean_free_path_along_worst_axis_1e-16_ohm_m2": 8.28}, "ground_state": {"method": "r²SCAN", "program": "dft", "energy_above_hull_meV_per_atom": 24, "magnetic_order": "none"}, "notes_on_the_results": {"notes": ["The plasma frequency is 6.88 eV along b, 6.70 at 5° from a and 6.34 at 5° from the normal to the ab plane, with a root mean square of 6.64. On their own k-mesh, these sums have 0.39 states per eV and atom at the Fermi level.", "The resistivity times λ is 7.85 × 10⁻¹⁶ Ω m² along b, 8.10 at 3° from [10−1] and 8.28 at 23° from the normal to the ab plane, with a harmonic mean of 8.07.", "A check of the slopes at some points suggests that the interpolation makes the plasma frequency about 4% too low."]}, "run_times": {"this_property": ["r²SCAN single point with band energies, 26 runs (11 atoms, 392 k-points): from 9 s (bands at 168 k-points) to 49 s (bands at 761 k-points) on 16 vCPUs, summing to 8.7 min.", "BoltzTraP2, band interpolation and Boltzmann transport, 3 runs (11 atoms, 5 bands): from 8 s (168 irreducible k-points) to 15 s (1,217 irreducible k-points) on 4 vCPUs (AMD EPYC), summing to 31 s.", "BoltzTraP2, band interpolation and Boltzmann transport, 2 runs (11 atoms, 5 bands): 41 s (3,783 irreducible k-points) and 5.1 min (9,898 irreducible k-points) on 32 vCPUs (AMD EPYC).", "Together these used 5.4 vCPU-hours."]}}